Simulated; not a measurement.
{"formula": "SmAuIn", "space_group": "P-62m", "property": "Bader charges", "method": {"name": "r²SCAN, with Bader's analysis of the density", "program": "our DFT code", "known_error": "In our tests on ten compounds of lanthanides with 4f in the core, our DFT code's charge on the lanthanide was 0.03 to 0.08 e higher than VASP's, and no other element's differed by more."}, "notes": ["Sites are numbered by element in the order of the structure's list, and are given only where an element's atoms differ by 0.05 e or more.", "A Bader charge is not an oxidation state: in a salt it's usually smaller, and in an alloy it also counts how the atoms share the space.", "Our own script averages the atoms' charges, and gives any maximum of the density on a bond between two like atoms of a non-metal or metalloid to those atoms.", "Electrons between the atoms, as in an electride, count as an atom's unless the density has a maximum there.", "The values leave out spin–orbit coupling.", "The remaining notes are on the crystal's structure and ground state.", "Sm is calculated as trivalent, with its 4f electrons held in the core, so their moment and levels are left out. Its PAW file is pslibrary's, regenerated with an added f projector that was set by agreement with VASP.", "The ground state's values with spin–orbit coupling are our DFT code's without it, plus the changes that VASP finds in r²SCAN, since our DFT code can't add it with our PAW files that hold 4f electrons in the core."], "caution": "The crystal's structure or ground state is in some doubt; see the notes after the results.", "values": {"mean_charges_e": {"Sm": 1.57, "Au": -1.56, "In": -0.02}, "charges_of_unlike_sites_e": {"Au1": -1.4, "Au2": -1.64}, "mean_basin_volumes_Å3": {"Sm": 19.4, "Au": 28.2, "In": 23.2}}, "structure": {"cell": {"a": 7.743, "c": 4.096}, "sites": [["Sm", "3f", 0.408, 0, 0], ["Au", "1a", 0, 0, 0], ["Au", "2d", "1/3", "2/3", 0.5], ["In", "3g", 0.745, 0, 0.5]], "relaxed_in": "r²SCAN", "starting_structure": "a measured one from the Crystallography Open Database"}, "ground_state": {"method": "r²SCAN", "program": "our DFT code", "energy_above_hull_meV_per_atom": 0, "magnetic_order_without_4f_moments": "none"}, "notes_on_the_results": {"notes": ["The remaining notes are on the crystal's structure and ground state.", "Learned potentials relaxed some other structures of this formula and put them higher, and DFT didn't calculate them, so one may still be lower."]}, "run_times": {"this_property": ["Our DFT code, r²SCAN single point with Bader charges (9 atoms, 588 k-points): 36 s on 4 vCPUs (AMD EPYC)."]}}